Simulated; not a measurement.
{"formula": "CaMn2Sb2", "space_group": "P-3m1", "property": "band gap and magnetic moments under pressure", "method": {"name": "r²SCAN+rVV10, from cells of slightly less and more volume with the shape and atoms relaxed, at 0 K", "program": "dft", "known_error": "In our tests of r²SCAN on nine mostly stiff crystals without moments, the gap's dE/d ln V was on average 1.0 eV from the measured one and its dE/dP 7 meV per GPa, though a soft crystal's error per GPa can be many times that, and those tests say nothing of a magnet's slopes."}, "notes": ["The slopes leave out spin–orbit coupling, which can change them.", "The remaining notes are on the crystal's structure and ground state.", "A non-collinear magnetic order, of which none was calculated, may be lower.", "Without a U, the gap in r²SCAN+rVV10 of a compound with moments on an open d shell can be several times too narrow.", "With spin–orbit coupling a gap in r²SCAN+rVV10 is usually too narrow, so it needn't be nearer the real one than the gap without.", "r²SCAN+rVV10 can choose the wrong magnetic order, or give one to a crystal that really has none."], "structure": {"cell": {"a": 4.499, "c": 7.406}, "sites": [["Ca", "1a", 0, 0, 0], ["Mn", "2d", "1/3", "2/3", 0.3807], ["Sb", "2d", "1/3", "2/3", 0.7467]], "relaxed_in": "r²SCAN+rVV10", "starting_structure": "a calculated one from the Materials Project"}, "values": {"gap_slope_with_pressure_meV_per_GPa": -45.0, "gap_slope_with_log_volume_eV": 2.17, "least_direct_gap_slope_with_log_volume_eV": 1.98, "log_moment_slope_with_log_volume": 0.23, "hydrostatic_bulk_modulus_GPa": 48.3}, "measured": ["The measured bulk modulus is 42 ± 2 GPa, by x-ray diffraction under pressure, on a single crystal (Boswell et al., ACS Materials Au, 2026).", "A bulk modulus that is fitted to volumes under pressure depends on how fast the fit lets it rise with pressure, and can be off by several per cent. At room temperature it also tends to lie below its value at 0 K.", "Measured: bulk modulus 42 GPa (single crystal, single-crystal XRD in a diamond anvil cell below 5.4 GPa)."], "ground_state": {"method": "r²SCAN+rVV10", "program": "dft", "energy_above_hull_meV_per_atom": 0, "band_gap_eV": 0.37, "band_gap_with_spin_orbit_eV": 0.24, "magnetic_order": "antiferromagnetic"}, "notes_on_the_results": {"notes": ["With 1% less and more volume (steps of 0.01 in ln V), and the shape and atoms relaxed, in the same magnetic order, the pressure changes by +0.49 and −0.47 GPa, which is a bulk modulus of 48.3 GPa. Each 1% of volume changes a by 0.32% and c by 0.37%.", "The r²SCAN+rVV10 gap changes by −22 meV when squeezed and by +22 meV when stretched, so dE/d ln V is 2.17 eV and dE/dP is −45.0 meV per GPa.", "The least direct gap changes by −20 meV when squeezed and by +20 meV when stretched, so its dE/d ln V is 1.98 eV and its dE/dP is −40.9 meV per GPa.", "The integral of the spin density's size, which is 1.88 μB per atom, changes by −0.23% when squeezed and by +0.23% when stretched, so d ln m/d ln V is 0.23."]}, "run_times": {"this_property": ["r²SCAN+rVV10 relaxation in a fixed cell, 5 runs (5 atoms, 375 k-points, spin-polarised): from 9 s (1 step) to 15 s (3 steps) on 16 vCPUs (AMD EPYC), summing to 56 s.", "r²SCAN+rVV10 single point with band energies, 3 runs (5 atoms, 375 k-points, bands at 48 k-points, spin-polarised): 29 to 30 s each on 4 vCPUs (AMD EPYC), summing to 89 s.", "Together these used 21 vCPU-minutes."]}}